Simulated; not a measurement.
{"formula": "VCoPt2", "space_group": "P4/mmm", "property": "magnetic moments under pressure", "method": {"name": "r²SCAN, from cells of slightly less and more volume with the shape and atoms relaxed, at 0 K", "program": "dft", "known_error": "In our tests of r²SCAN on three strongly magnetic metals, the net moment's fall with pressure was within 12% of the measured one in two of them, but three times too small in YFe₂, and in 29 crystals whose d ln m/d ln V was 1 or more, another meta-GGA found no magnetic order in half, and typically differed by a factor of two in the rest."}, "notes": ["The values leave out spin–orbit coupling.", "The remaining notes are on the crystal's structure and ground state.", "r²SCAN puts the magnetic metals Cr, Fe and Co too low in energy beside many of their compounds, so one that has been made can seem unstable, most of all where that element is among its competing phases.", "r²SCAN can give a metal moments that are too large, or that the real one lacks, and can choose the wrong order."], "structure": {"cell": {"a": 3.82, "c": 3.778}, "sites": [["V", "1a", 0, 0, 0], ["Co", "1c", 0.5, 0.5, 0], ["Pt", "2e", 0, 0.5, 0.5]], "relaxed_in": "r²SCAN", "starting_structure": "a calculated one from the Alexandria database"}, "values": {"log_moment_slope_with_log_volume": 1.42, "hydrostatic_bulk_modulus_GPa": 217}, "ground_state": {"method": "r²SCAN", "program": "dft", "energy_above_hull_meV_per_atom": 30, "magnetic_order": "ferrimagnetic"}, "notes_on_the_results": {"notes": ["With 2% less and more volume (steps of 0.02 in ln V), and the shape and atoms relaxed, in the same magnetic order, the pressure changes by +4.54 and −4.13 GPa, which is a bulk modulus of 217 GPa. Each 1% of volume changes a by 0.32% and c by 0.36%.", "The integral of the spin density's size, which is 1.09 μB per atom, changes by −2.91% when squeezed and by +2.76% when stretched, so d ln m/d ln V is 1.42. The net moment changes by +0.008 and −0.011 μB per formula unit."]}, "run_times": {"this_property": ["r²SCAN relaxation in a fixed cell, 5 runs (4 atoms, 3,744 k-points, spin-polarised, 1 step): 13 to 20 s each on 16 vCPUs (Intel Xeon), summing to 81 s."]}}